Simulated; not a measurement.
{"film": "amorphous In–Ga–Zn oxide (In:Ga:Zn = 2:3:1)", "defect": "one H in an oxygen vacancy", "method": "Plane-wave PAW DFT in VASP 6.6.1, with the potentials In_d, Ga_d_GW, Zn, O and H, at 450 eV, in a periodic amorphous cell of about 72 metal atoms, made self-consistent at the one k-point (¼, ¼, ¼). Each run begins with a rough one in PBEsol, which in a charged cell gives a BRMIX warning, as it starts from neutral atoms. Every run is a single point at a structure that r²SCAN relaxed in our DFT code, in a cell that a learned potential had quenched. A defect's structure is a minimum from a search about one site. It needn't be the lowest there, nor its charge the stable one. The cell has one defect for about 100 O, and a uniform background cancels any charge. Its O are matched to the perfect film's by the least movement, which also names any vacant site, and a distance from the defect is from the nearest of that site and its H. r²SCAN and LAK are meta-GGAs, and HSE06 is a screened hybrid. A shift is a core electron's binding energy, as XPS sees it, less its element's mean in the perfect cell. An initial-state shift has no hole, and is that of the depth of r²SCAN's 1s level, for the metals too. A shift with the hole comes from the cost in total energy of taking an electron from one atom's O 1s, In 3d, Ga 2p or Zn 2p shell and out of the cell, while the valence electrons relax, without spin, and the atoms and the other core electrons are held. That cost less the 1s level's depth is set against its mean over eight O, or two atoms of that metal, drawn at random from the perfect cell, and the difference is added to the initial-state shift. A defect's cell is aligned with the perfect one on the levels of the half of the atoms that lie furthest from the defect. The atoms described are any hydroxyl's O, the nearest metal to any H on metal and, where electrons are trapped, the nearby metal or pair of metals whose spheres gain most s electrons in r²SCAN. Beside an H, those must also match the metals that hold the electrons in our DFT code. If that leaves no O or no metal, the most changed one is added, which is that within 4 Å whose 1s level the defect moves most, up or down. In, Ga and Zn count as bonded to O within 2.65, 2.35 and 2.5 Å, and to H within 2.45, 2.2 and 2.25, and H to O within 1.3.", "film's_making": "The film is modelled by 8 cubic, periodic and stoichiometric cells of 174 atoms, with no surface and no hydrogen of their own. A learned potential cooled each from a melt, at 10 K/ps from 1,900 to 700 K, at no pressure. r²SCAN relaxed the cells to zero pressure, though a cube keeps a shear stress of about 1 GPa, and aged them: it put a vacancy (neutral, and +2) or a proton at each O, or a hydride beside each metal atom, relaxed, undid that and relaxed again, and kept any form that was over 0.04 eV lower with no O–O or metal–metal bond. A wider search can still find lower ones. A sputtered or ALD film isn't made so, and its structure may differ.", "known_errors": "An initial-state shift can have the wrong sign beside a defect: in our first 450 or so defects, r²SCAN's hole added 0.4 to 1.0 eV at a hydroxyl, and took 0.3 to 1.0 eV from a metal with trapped electrons, 0.2 ± 0.1 from a hydride's metal and 0.1 ± 0.2 from an O beside a vacancy. Beside a charged defect that was alone, with no free carriers, the shifts would be roughly 0.2 eV higher for each positive charge and lower for each negative one, which can be 100% of them, and that isn't added. The few drawn atoms leave the zero of the shifts with a hole unsure by about 0.04 eV, or 8% of a shift of 0.5 eV. In five defects' cells, a cutoff of 600 eV or four k-points moved r²SCAN's shifts by at most 0.01 eV, or 2% of their mean size. Between gases, such shifts were within about 5% of those of PySCF with all electrons, though each metal had only two or three gases. No larger cell was tried, and no second code has repeated a film.", "lab_check": "Against hydroxyls' measured O 1s shifts in eight crystalline hydroxides and oxyhydroxides, r²SCAN's were 14% (0.16 eV) off on average, mostly too small, which passes our bar of 25%. LAK's and HSE06's were 12% off. In amorphous InGaZnO₄, ZnGa₂O₄ and ZnAl₂O₄, seven separations of O 1s from a metal's line, less the same in that metal's own oxide, were 92% (0.23 eV) off in r²SCAN, which misses that bar, though the sources themselves scatter by 0.1 to 0.3 eV. The shifts of metal–metal bonds in GaSe and InSe had the right sign and were 33% too small, but are too few for a test. No shift at a vacancy or a hydride was checked.", "series": "XPS shifts: single H atoms in oxygen vacancies in amorphous In–Ga–Zn oxide (In:Ga:Zn = 2:3:1)", "cell": {"name": "cell 4, site 97", "atoms_with_no_defect": "In24 Ga36 Zn12 O102", "side_Å": 13.04, "film's_density_g/cm³": 5.81}, "charge": "+1", "hydrogen_is": "H on metal", "metals_about_the_vacant_site_in_the_perfect_film": "In3Ga", "atoms_within_4_Å_of_the_defect_or_described_below,_by_their_numbers_in_this_cell,_xyz_in_Å": "the vacant site: 0.34 -0.09 0.41; H 173: 0.00 0.00 0.00; In 8: 0.16 1.36 -1.33; In 22: -1.69 -1.14 -0.25; O 154: -0.53 0.61 2.51; Ga 43: 1.33 0.43 2.54; O 80: 2.29 -0.88 1.66; In 1: 1.91 -1.92 -0.04; O 112: 1.90 -0.59 -1.59; O 156: -1.37 0.06 -2.19; O 119: -0.01 -2.67 0.18; O 165: -0.26 2.60 0.50; Ga 39: -1.58 1.70 1.34; O 77: -2.58 0.73 0.12; O 115: 2.03 2.24 -1.23; O 132: -2.16 -1.63 1.84; O 120: 2.10 2.03 2.21; Ga 45: -1.77 -0.55 3.32; O 169: -1.78 -2.70 -1.79; O 92: -1.38 2.90 -2.06; In 5: -3.02 1.36 -2.10; Zn 60: -0.06 -3.57 -1.66; In 4: 3.54 0.84 -1.73", "atoms": [{"line": "O 1s of atom 80", "is": "the most changed O within 4 Å", "neighbours_(and_how_many_O_each_metal_has)": "Ga at 1.84 Å (4 O), In at 2.02 Å (4 O), In at 2.08 Å (5 O)", "from_the_defect_Å": 2.44, "in_the_perfect_film": "Ga at 1.95 Å (5 O), In at 2.03 Å (5 O), In at 2.04 Å (5 O)", "moved_from_there_Å": 0.53, "initial-state_shift_in_r²SCAN_eV": 0.49, "of_which_the_change_from_the_perfect_film_eV": 0.63, "shift_with_the_hole_eV": {"r²SCAN": 0.52, "LAK": 0.55, "HSE06": 0.55}}, {"line": "In 3d of atom 8", "is": "the nearest metal to an H on metal", "neighbours": "O at 2.07, 2.19, 2.24, 2.29, 2.48 and 2.63 Å; H at 1.91 Å; nearest metal Ga at 3.20 Å", "from_the_defect_Å": 1.91, "in_the_perfect_film": "O at 2.04, 2.13, 2.18, 2.20, 2.33 and 2.63 Å; nearest metal Ga at 3.21 Å", "moved_from_there_Å": 0.15, "initial-state_shift_in_r²SCAN_eV": 0.26, "of_which_the_change_from_the_perfect_film_eV": 0.14, "shift_with_the_hole_eV": {"r²SCAN": 0.07, "LAK": 0.1, "HSE06": 0.05}}], "other_atoms_within_4_Å": {"columns": "the atom (and its neighbours), its distance from the defect in Å, its initial-state shift in r²SCAN, and the change in that from the perfect film, in eV", "rows": ["In 22 (6 O and 1 H, was 6 O) 2.06 0.26 0.17", "O 154 (Ga3, was Ga3Zn) 2.38 0.70 0.39", "Ga 43 (4 O, was 5 O) 2.40 0.28 0.36", "In 1 (4 O, was 5 O) 2.45 0.06 0.36", "O 112 (In3Ga) 2.55 0.13 0.20", "O 156 (In4) 2.59 0.11 -0.11", "O 119 (In3Zn) 2.61 0.45 0.23", "O 165 (InGa2) 2.66 -0.27 0.00", "Ga 39 (4 O) 2.68 -0.09 0.16", "O 77 (In2GaZn) 2.69 -0.42 0.06", "O 115 (In2Ga) 3.26 -0.22 -0.08", "O 132 (In2GaZn) 3.26 0.15 -0.02", "O 120 (Ga2Zn) 3.29 0.03 0.21", "Ga 45 (4 O) 3.62 0.52 0.13", "O 169 (In3Zn) 3.70 0.31 -0.02", "O 92 (In3Zn) 3.81 -0.02 -0.03", "In 5 (6 O) 3.92 -0.07 -0.11", "Zn 60 (4 O) 3.94 0.26 0.04", "In 4 (5 O) 3.96 0.27 0.03"]}, "initial-state_shifts_in_r²SCAN_of_the_cell's_101_O": {"mean_change_from_the_perfect_film_of_the_12_within_4_Å_eV": 0.12, "greatest_eV": {"here": 1.1, "at_the_same_sites_in_the_perfect_film": 1.05}, "number_over_+0.8_eV": {"here": 2, "at_the_same_sites_in_the_perfect_film": 1}}, "rough_addition_to_the_shifts_beside_the_defect_if_it_were_alone,_with_no_background_or_free_carriers,_as_a_point_charge_in_the_film's_calculated_static_permittivity_eV": 0.2, "mean_seconds_for_one_hole_on_16_vCPUs,_with_the_last_two_starting_from_r²SCAN's_orbitals": {"the start in PBEsol": 260, "r²SCAN": 429, "LAK": 468, "HSE06": 2798}, "run_times": ["r²SCAN ground state, with core levels and field gradients, in VASP, 2 runs (174 atoms): 409 to 665 s each on 16 vCPUs (AMD EPYC, Intel Xeon).", "single points with a core hole in r²SCAN, then LAK, then HSE06, in VASP, 2 runs (174 atoms): 2,901 to 5,014 s each on 16 vCPUs (AMD EPYC, Intel Xeon).", "LAK ground state, with core levels and field gradients, in VASP (174 atoms): 655 s on 16 vCPUs (AMD EPYC).", "HSE06 ground state, with core levels and field gradients, in VASP (174 atoms): 3,244 s on 16 vCPUs (AMD EPYC)."]}